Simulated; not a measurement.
{"title": "Si₂H₆(g) + H* → SiH₃* + SiH₄(g), at a surface P atom on H-covered InP(001)-2×2", "sort": "exchange with a surface group", "process": "epitaxy on InP from the vapour, or its doping, pretreatment or contamination", "equation": "Si₂H₆(g) + H* → SiH₃* + SiH₄(g)", "surface": "H-covered InP(001)-2×2: rows of P dimers. One atom of each dimer bears H. The site is a surface P atom. In the equation, * marks a group on the surface.", "molecules": ["disilane"], "series": [{"series": "exchange with a surface group, as the reaction changes (crystal: InP; face: (001)-2×2; cover of the other sites: H; at a surface P atom)", "what_changes": "the reaction", "here": "Si₂H₆(g) + H* → SiH₃* + SiH₄(g)"}, {"series": "exchange with a surface group, as the crystal changes (reaction: Si₂H₆(g) + H* → SiH₃* + SiH₄(g); face: (001)-2×2; cover of the other sites: H; at a surface P atom)", "what_changes": "the crystal", "here": "InP"}], "method": {"slab": "The slab has 7 atomic layers, and was built at the bulk's r²SCAN+rVV10 lattice constants. Its lowest two layers are held, as is the underside's ending of H on three dangling bonds in four. The top's reconstruction and cover were chosen, and weren't tested against others. For this record DFT relaxed all but the 28 held atoms of the slab's 72 (In₂₄P₃₂H₁₆), in a periodic cell of 11.77 by 11.77 Å at 90° (1.39 nm²) that is 27.5 Å high. Any DFT that went into making the slab beforehand, as for its lattice constants, was done in our DFT code, another plane-wave PAW code.", "dft": "Plane-wave PAW DFT in VASP 6.6.1, with a cutoff of 500 eV, a 2×2 mesh of k-points shifted from Γ by 0.5 and 0.5 of a step, Gaussian smearing of 0.02 eV and a dipole correction. Each gas is one molecule in a box, at the same cutoff. The PAW datasets are VASP's H_GW, In_d, P_h and Si, whose projectors are applied in real space on slabs. Structures were converged on r²SCAN+rVV10's own forces, to 0.03 eV/Å unless a doubt says otherwise, by our optimiser, in which a learned potential only chooses the next point. Each energy is then a single point from a fresh start, with its total moment held at a whole number. Where a closed shell on a slab had orbitals that polarise easily, or a narrow gap, a start with opposed moments was tried too, and a triplet if that won, if the gap was narrow or, in r²SCAN+rVV10, if one atom had filled and empty levels close together. A molecule with a small gap was tried at other total moments. Other methods began from r²SCAN+rVV10's moments, and on a slab kept an open shell's total. The lowest state is given, and that search can miss a lower one. The values in HSE06-D3(BJ), rev-vdW-DF2 and RPBE are such single points on r²SCAN+rVV10's structures, and not those methods' own minima or saddles. RPBE has no dispersion term, so can put a state that dispersion binds, as it does a large adsorbed molecule, far too high. Short launches in RPBE start each run, seed its spins, and print the charges of r²SCAN+rVV10's orbitals, which they then hold still. Their energies and forces, of which VASP can warn, aren't used.", "search": "Paths were searched with the potential PET-MAD (PET-MAD-S 1.6, learned from r²SCAN without spin), with D3(BJ) added. From 3 choices of reacting atoms it relaxed 112 poses with the bonds half made, tried to climb from 18 of them to saddles, and drove the bonds from 10 other starts, and found 13 paths, repeats included. A first search, which drew the gas to the group's own site, gave a higher path. This one drew it to the bare atoms beside that site. 3 of the lowest paths were then tried in DFT. The record gives one that runs downhill from the gas if there is one, and otherwise the lowest, preferring those without side reactions. Each saddle has a negative curvature in DFT, and was followed down on both sides. A lower path, or another reaction altogether, may exist. Any barrier between the gas and the path's start wasn't searched for in DFT.", "zero_point_terms": "They are harmonic, from the vibrations of 15 atoms at and around the reacting bonds, with all the others held. Each is for r²SCAN+rVV10's own states, and needn't suit a method whose value is between others. DFT's are from central differences of 0.03 Å, which soften the turning of an X–H, so that a free H₂'s or HF's reads up to about 200i cm⁻¹. "}, "known_errors": ["This sort of step hasn't been checked against measurements. Where 17 of our saddles' energies from the gas were set against experiments, mostly for small molecules on silicon and metals, r²SCAN+rVV10 was off by 0.38 eV on average (70% of their mean size), and too low in 16. On the same structures the error was 0.30 eV (55%) in rev-vdW-DF2, 0.28 eV (51%) in RPBE. These checks, and any counts of repeated searches, are from calculations in our DFT code, another code. On our DFT code's structures for 81 cases, VASP's barriers and energies differed from that code's by a mean 0.016 eV in r²SCAN+rVV10 (1.4% of their mean size), by 0.009 eV or less in HSE06-D3(BJ) and RPBE (under 1%), and by 0.031 eV in rev-vdW-DF2 (3%). In the 38 quickest of 64 cases that were repeated whole, r²SCAN+rVV10's values differed by a median 0.013 eV (1%). But three of those searches ended with another path or site, and had values up to fourfold, or 1.5 eV, apart.", "In 94 random steps of this kind, a second search with two to four times the tries found a path more than 0.1 eV lower, or one with no barrier, in 6, where barriers averaged 1.0 eV. Six slower ones hadn't ended, and neither search can find a mechanism that wasn't among its routes.", "In our DFT code, a finer k-mesh moved barriers and reaction energies by under 0.01 eV on average (under 1%), and by 0.17 eV at most.", "Energies are electronic ones, extrapolated to no smearing, with no zero-point, thermal or entropy terms and no spin–orbit coupling. They hold for this slab and coverage, and the slab's size wasn't varied for this case."], "reacting_bonds": {"site_and_mechanism": "the molecule's Si atom bonds to the surface group's H atom, and the rest of the molecule stays on the surface", "bonds_to_form": ["Si74–H71"], "bonds_to_break": ["Si73–Si74", "P4–H71"], "pairs_that_the_search_drew_together": ["Si73–P5"]}, "outcome": "One saddle was found on the path.", "values": [{"quantity": "barrier", "definition": "The energy of the saddle less that of the adsorbed complex. The path itself starts 0.05 eV above the latter, and no barrier between those two was calculated.", "eV": {"r²SCAN+rVV10": 1.69, "HSE06-D3(BJ)": 1.72, "rev-vdW-DF2": 1.62, "RPBE": 1.47}, "agreement": "The slab's 3 methods with dispersion span 0.10 eV, or 6% of r²SCAN+rVV10's value.", "zero_point_term_to_add_eV": {"r²SCAN+rVV10": -0.1}}, {"quantity": "saddle's energy from the gas", "definition": "The energy of the saddle less that of the reactants apart. It's negative where the saddle lies below the gas's level.", "eV": {"r²SCAN+rVV10": 1.22, "HSE06-D3(BJ)": 1.05, "rev-vdW-DF2": 1.14, "RPBE": 1.74}, "agreement": "The slab's 3 methods with dispersion agree on the sign, and span 0.17 eV, or 14% of r²SCAN+rVV10's value. RPBE, without dispersion, has the same sign as r²SCAN+rVV10.", "zero_point_term_to_add_eV": {"r²SCAN+rVV10": -0.08}}, {"quantity": "reverse barrier", "definition": "The energy of the saddle less that of the path's end.", "eV": {"r²SCAN+rVV10": 1.63, "HSE06-D3(BJ)": 1.62, "rev-vdW-DF2": 1.58, "RPBE": 1.7}, "agreement": "The slab's 3 methods with dispersion span 0.05 eV, or 3% of r²SCAN+rVV10's value.", "zero_point_term_to_add_eV": {"r²SCAN+rVV10": -0.09}}, {"quantity": "largest rise", "definition": "Each method's own largest rise from one state to a later one, between the reactants and the products, among the states that it calculated. In r²SCAN+rVV10 it's from the adsorbed complex to the saddle.", "eV": {"r²SCAN+rVV10": 1.69, "HSE06-D3(BJ)": 1.72, "rev-vdW-DF2": 1.62, "RPBE": 1.74}, "agreement": "The slab's 3 methods with dispersion span 0.10 eV, or 6% of r²SCAN+rVV10's value.", "zero_point_term_to_add_eV": {"r²SCAN+rVV10": -0.1}}, {"quantity": "adsorption energy", "definition": "The energy of the adsorbed complex less that of the reactants apart. It's negative where the gas binds, before it reacts. Only places near the reacting sites were searched.", "eV": {"r²SCAN+rVV10": -0.48, "HSE06-D3(BJ)": -0.67, "rev-vdW-DF2": -0.47, "RPBE": 0.27}, "agreement": "The slab's 3 methods with dispersion agree on the sign, and span 0.20 eV, or 42% of r²SCAN+rVV10's value. RPBE, without dispersion, has the opposite sign to r²SCAN+rVV10.", "zero_point_term_to_add_eV": {"r²SCAN+rVV10": 0.02}}, {"quantity": "reaction energy", "definition": "The energy of the products apart less that of the reactants apart. It's negative where the step releases energy. The surface after was relaxed from this path's end, and may not be in its lowest form.", "eV": {"r²SCAN+rVV10": -0.26, "HSE06-D3(BJ)": -0.33, "rev-vdW-DF2": -0.27, "RPBE": -0.03}, "agreement": "The slab's 3 methods with dispersion agree on the sign, and span 0.07 eV, or 27% of r²SCAN+rVV10's value.", "zero_point_term_to_add_eV": {"r²SCAN+rVV10": -0.02}}, {"quantity": "reaction energy to the lowest product found", "definition": "The same equation's energy, to the lowest product of a separate search over sites and conformers, which a learned potential proposed and DFT relaxed. This case's series take this value. In it P4 is bonded to Si73, P5, In14 and In12; P5 is bonded to P4, In16 and In13; Si73 is bonded to H78, H80, H79 and P4.", "eV": {"r²SCAN+rVV10": -0.46, "HSE06-D3(BJ)": -0.53, "rev-vdW-DF2": -0.47, "RPBE": -0.23}, "agreement": "The slab's 3 methods with dispersion agree on the sign, and span 0.07 eV, or 15% of r²SCAN+rVV10's value. RPBE, without dispersion, has the same sign as r²SCAN+rVV10."}, {"quantity": "reaction energy before anything leaves", "definition": "The energy of the path's end less that of the reactants apart.", "eV": {"r²SCAN+rVV10": -0.42, "HSE06-D3(BJ)": -0.57, "rev-vdW-DF2": -0.44, "RPBE": 0.04}, "agreement": "The slab's 3 methods with dispersion agree on the sign, and span 0.15 eV, or 36% of r²SCAN+rVV10's value. RPBE, without dispersion, has the opposite sign to r²SCAN+rVV10.", "zero_point_term_to_add_eV": {"r²SCAN+rVV10": 0.01}}, {"quantity": "desorption energy of what leaves", "definition": "The energy of the products apart less that of the path's end. It includes the surface's relaxation afterwards, and no barrier to it was searched for.", "eV": {"r²SCAN+rVV10": 0.15, "HSE06-D3(BJ)": 0.24, "rev-vdW-DF2": 0.17, "RPBE": -0.07}, "agreement": "The slab's 3 methods with dispersion agree on the sign, and span 0.09 eV, or 60% of r²SCAN+rVV10's value. RPBE, without dispersion, has the opposite sign to r²SCAN+rVV10.", "zero_point_term_to_add_eV": {"r²SCAN+rVV10": -0.03}}], "rate_constants": {"about": "log₁₀ of rates in s⁻¹ over one saddle at one site, by harmonic transition-state theory. Each takes its method's energies, and r²SCAN+rVV10's quantum vibrations of the atoms that the zero-point terms cover, with those under 50 cm⁻¹ raised to that. The spread is that of the methods with dispersion. It isn't the whole error, since tunnelling, other paths, anharmonic motion and the other atoms' entropy are left out. None is given where a barrier is too low for the theory, or from a molecule that the method binds by under 3kT. They haven't been checked against measurements, and aren't rates of growth or etching.", "tables": [{"of": "From the gas over the saddle. It's for a free site and an ideal gas at 1 Torr, and holds while adsorbed molecules mostly desorb again. None is given where they would mostly fill the site.", "rates": [{"celsius": 400, "log10_per_second": {"r²SCAN+rVV10": -6.6, "HSE06-D3(BJ)": -5.4, "rev-vdW-DF2": -6.0, "RPBE": -10.5}, "spread_in_decades": 1.2}, {"celsius": 550, "log10_per_second": {"r²SCAN+rVV10": -4.9, "HSE06-D3(BJ)": -3.9, "rev-vdW-DF2": -4.4, "RPBE": -8.1}, "spread_in_decades": 1.0}, {"celsius": 700, "log10_per_second": {"r²SCAN+rVV10": -3.7, "HSE06-D3(BJ)": -2.8, "rev-vdW-DF2": -3.3, "RPBE": -6.4}, "spread_in_decades": 0.9}]}, {"of": "From the adsorbed complex over the saddle. The molecule can desorb instead, so this doesn't rank gases by how readily they react.", "rates": [{"celsius": 400, "log10_per_second": {"r²SCAN+rVV10": 0.2, "HSE06-D3(BJ)": 0.0, "rev-vdW-DF2": 0.8, "RPBE": null}, "spread_in_decades": 0.8}, {"celsius": 550, "log10_per_second": {"r²SCAN+rVV10": 2.4, "HSE06-D3(BJ)": 2.3, "rev-vdW-DF2": 2.9, "RPBE": null}, "spread_in_decades": 0.6}, {"celsius": 700, "log10_per_second": {"r²SCAN+rVV10": 4.0, "HSE06-D3(BJ)": 3.8, "rev-vdW-DF2": 4.4, "RPBE": null}, "spread_in_decades": 0.6}]}, {"of": "Backwards from the path's end over the saddle. The molecule can desorb instead, so this doesn't rank gases by how readily they react.", "rates": [{"celsius": 400, "log10_per_second": {"r²SCAN+rVV10": null, "HSE06-D3(BJ)": -0.5, "rev-vdW-DF2": null, "RPBE": null}}]}]}, "notes": ["HSE06-D3(BJ)'s exact exchange is on VASP's coarser grid (PRECFOCK = Fast). "], "states": {"about": "All of these are r²SCAN+rVV10's, unless a key names another method. An atom's number is its place in the cell, and a bonded neighbour is any atom within about 1.3 times the sum of the covalent radii, which at a saddle can be a mere contact. Energies count from the surface before the step, with any arriving gas far away. An imaginary wavenumber is from DFT's curvature along a direction that the optimiser's model gave, so its size is roughly a lower limit. Stiff vibrations are the harmonic ones above 1300 cm⁻¹, of the atoms around the reacting bonds alone. A slab's gap and edges are those of the whole thin slab at its k-points, surface states and underside included, so they aren't the material's own. Those points omit Γ, so they can overstate even the slab's gap, and serve only to compare states. Where a molecule has no bound empty level, its LUMO is a state of its box. The dipole is the whole cell's, and is positive where its positive end is on top. Bader's charges are left out where their basins were doubtful, and on a slab with covalent bonds between like atoms, where their signs can mislead. Hirshfeld's are on another scale, and are usually several times smaller. ", "in_order": [{"state": "the surface before the step", "is": "a minimum", "lengths_Å": {"P4–H71": 1.42}, "stiff_vibrations_per_cm": [2386], "bonded_neighbours_Å": {"P4": "H71 1.42, P5 2.24, In14 2.64, In12 2.64", "P5": "P4 2.24, In16 2.57, In13 2.57", "H71": "P4 1.42"}, "hirshfeld_charges_e": {"P4": -0.04, "P5": -0.17, "H71": 0.0}, "gap_eV": {"r²SCAN+rVV10": 1.46, "HSE06-D3(BJ)": 1.89}, "band_edges_from_the_vacuum_eV": {"r²SCAN+rVV10": {"highest_filled": -5.05, "lowest_empty": -3.59}, "HSE06-D3(BJ)": {"highest_filled": -5.3, "lowest_empty": -3.41}}, "dipole_e_Å": -0.2}, {"state": "the arriving gas", "is": "a molecule of Si₂H₆", "lengths_Å": {"Si73–Si74": 2.33}, "stiff_vibrations_per_cm": [2206, 2213, 2216, 2217, 2226, 2227], "bonded_neighbours_Å": {"Si73": "H78 1.48, H79 1.48, H80 1.48, Si74 2.33", "Si74": "H77 1.48, H75 1.48, H76 1.48, Si73 2.33"}, "hirshfeld_charges_e": {"Si73": 0.22, "Si74": 0.22}, "homo_lumo_gap_eV": {"r²SCAN+rVV10": 7.19, "HSE06-D3(BJ)": 7.48}}, {"state": "the adsorbed complex", "is": "a minimum off the path, the lowest that was found with the gas whole, which may lie at another site", "energy_eV": -0.48, "lengths_Å": {"Si73–Si74": 2.35, "H80–In13": 3.08, "H77–In16": 3.1}, "stiff_vibrations_per_cm": [2161, 2173, 2200, 2208, 2223, 2230, 2390], "bonded_neighbours_Å": {"In13": "P19 2.53, P5 2.57, P21 2.61, P3 2.64", "In16": "P22 2.54, P5 2.57, P23 2.60, P8 2.64", "Si73": "H78 1.48, H79 1.49, H80 1.49, Si74 2.35", "Si74": "H76 1.48, H75 1.49, H77 1.49, Si73 2.35", "H77": "Si74 1.49", "H80": "Si73 1.49"}, "hirshfeld_charges_e": {"In13": 0.23, "In16": 0.23, "Si73": 0.2, "Si74": 0.2, "H77": -0.09, "H80": -0.09}, "gap_eV": {"r²SCAN+rVV10": 1.49, "HSE06-D3(BJ)": 1.93}, "dipole_e_Å": -0.13}, {"state": "the path's start", "is": "a minimum", "energy_eV": -0.42, "lengths_Å": {"Si74–H71": 4.52, "Si73–Si74": 2.34, "P4–H71": 1.42, "Si73–P5": 3.65}}, {"state": "the saddle", "is": "a saddle", "energy_eV": 1.22, "lengths_Å": {"Si74–H71": 1.98, "Si73–Si74": 2.67, "P4–H71": 1.54, "Si73–P5": 2.33}, "angles_deg": {"Si73–Si74–H71": 76, "P4–H71–Si74": 156}, "imaginary_wavenumber_per_cm": 415, "stiff_vibrations_per_cm": [1476, 1840, 2098, 2108, 2139, 2150, 2169], "bonded_neighbours_Å": {"P4": "H71 1.54, P5 2.20, In12 2.61, In14 2.62", "P5": "P4 2.20, Si73 2.33, In16 2.57, In13 2.58", "H71": "P4 1.54", "Si73": "H79 1.49, H78 1.50, H80 1.54, P5 2.33, Si74 2.67", "Si74": "H75 1.50, H76 1.50, H77 1.50, Si73 2.67"}, "hirshfeld_charges_e": {"P4": -0.06, "P5": -0.07, "H71": -0.03, "Si73": 0.16, "Si74": 0.12}, "gap_eV": {"r²SCAN+rVV10": 0.99, "HSE06-D3(BJ)": 1.39}, "dipole_e_Å": -0.74}, {"state": "the path's end", "is": "a minimum", "energy_eV": -0.42, "lengths_Å": {"Si74–H71": 1.48, "Si73–Si74": 4.78, "P4–H71": 3.38, "Si73–P5": 2.23}, "stiff_vibrations_per_cm": [2185, 2214, 2219, 2226, 2229, 2235, 2241], "bonded_neighbours_Å": {"P4": "P5 2.23, In14 2.59, In12 2.59", "P5": "P4 2.23, Si73 2.23, In16 2.61, In13 2.61", "H71": "Si74 1.48", "Si73": "H78 1.48, H79 1.48, H80 1.49, P5 2.23", "Si74": "H71 1.48, H77 1.48, H76 1.48, H75 1.48"}, "hirshfeld_charges_e": {"P4": -0.16, "P5": -0.09, "H71": -0.08, "Si73": 0.25, "Si74": 0.26}, "gap_eV": {"r²SCAN+rVV10": 1.43, "HSE06-D3(BJ)": 1.86}, "dipole_e_Å": -0.24}, {"state": "the surface after the step", "is": "a minimum", "lengths_Å": {"Si73–P5": 2.23}, "stiff_vibrations_per_cm": [2184, 2220, 2231], "bonded_neighbours_Å": {"P4": "P5 2.23, In14 2.59, In12 2.59", "P5": "P4 2.23, Si73 2.23, In16 2.61, In13 2.62", "Si73": "H78 1.48, H79 1.48, H80 1.49, P5 2.23"}, "hirshfeld_charges_e": {"P4": -0.17, "P5": -0.09, "Si73": 0.24}, "gap_eV": {"r²SCAN+rVV10": 1.43, "HSE06-D3(BJ)": 1.86}, "band_edges_from_the_vacuum_eV": {"r²SCAN+rVV10": {"highest_filled": -5.02, "lowest_empty": -3.58}, "HSE06-D3(BJ)": {"highest_filled": -5.26, "lowest_empty": -3.4}}, "dipole_e_Å": -0.18}, {"state": "the leaving gas", "is": "a molecule of SiH₄", "lengths_Å": {"Si74–H71": 1.48}, "stiff_vibrations_per_cm": [2232, 2241, 2242, 2244], "bonded_neighbours_Å": {"H71": "Si74 1.48", "Si74": "H76 1.48, H71 1.48, H75 1.48, H77 1.48"}, "hirshfeld_charges_e": {"H71": -0.07, "Si74": 0.29}, "homo_lumo_gap_eV": {"r²SCAN+rVV10": 8.75, "HSE06-D3(BJ)": 9.0}}]}, "structures": {"about": "Positions in Å of the reacting groups and the atoms that hold them, with the vacuum along +z. The slab is periodic in its plane, so two bonded atoms may be printed a cell apart. The minima and saddles are r²SCAN+rVV10's.", "the path's start": "P4 6.66 5.21 15.46; P5 5.11 6.77 15.81; In12 5.69 3.05 14.30; In13 3.23 5.88 14.29; In14 8.81 6.19 14.28; In16 6.01 8.62 14.28; H71 6.99 4.90 16.81; Si73 2.01 7.74 17.48; Si74 3.39 6.58 18.97; H75 2.64 6.40 20.24; H76 3.72 5.23 18.44; H77 4.63 7.33 19.25; H78 1.04 8.60 18.21; H79 2.76 8.62 16.54; H80 1.22 6.79 16.64", "the saddle": "P4 6.73 5.13 15.53; P5 5.19 6.70 15.52; In12 5.70 3.04 14.34; In13 3.14 5.80 14.25; In14 8.80 6.18 14.32; In16 6.08 8.72 14.21; H71 6.53 5.16 17.06; Si73 4.64 7.28 17.71; Si74 5.52 4.99 18.76; H75 5.16 5.55 20.09; H76 4.45 4.01 18.40; H77 6.74 4.15 19.04; H78 3.47 6.78 18.50; H79 5.63 8.10 18.47; H80 3.90 8.41 16.97", "the path's end": "P4 6.79 5.09 15.82; P5 5.23 6.65 15.51; In12 5.80 3.17 14.39; In13 3.13 5.79 14.21; In14 8.69 6.09 14.37; In16 6.11 8.73 14.19; H71 5.36 3.57 18.48; Si73 4.69 7.28 17.58; Si74 4.41 2.85 19.35; H75 4.58 3.32 20.75; H76 3.02 3.14 18.93; H77 4.66 1.40 19.30; H78 4.18 6.14 18.37; H79 5.87 7.88 18.25; H80 3.62 8.31 17.44"}, "run_times": ["relaxations with the learned potential PET-MAD and D3(BJ) (72 atoms): 27 s on 8 vCPUs (AMD EPYC).", "search for the step's paths with the learned potential PET-MAD and D3(BJ), 2 runs (80 atoms): 1,673 to 2,958 s each on 16 vCPUs (AMD EPYC).", "r²SCAN+rVV10 relaxation in VASP, with the learned potential PET-MAD choosing the steps, 13 runs (72 to 80 atoms): 471 to 1,690 s each on 32 vCPUs (AMD EPYC, Intel Xeon).", "r²SCAN+rVV10 single point in VASP, after a rough start in RPBE, 19 runs (72 to 80 atoms): 345 to 675 s each on 32 vCPUs (AMD EPYC, Intel Xeon).", "r²SCAN+rVV10 relaxation of a molecule in VASP, with the learned potential PET-MAD choosing the steps, 3 runs (5 to 8 atoms): 92 to 123 s each on 8 vCPUs (AMD EPYC, Intel Xeon).", "r²SCAN+rVV10 single point of a molecule in VASP, after a rough start in RPBE, 3 runs (5 to 8 atoms): 120 to 194 s each on 8 vCPUs (AMD EPYC, Intel Xeon).", "r²SCAN+rVV10 search for saddles and their ends in VASP, with the learned potential PET-MAD choosing the steps, 2 runs (80 atoms): 9,417 to 11,715 s each on 32 vCPUs (AMD EPYC, Intel Xeon).", "rev-vdW-DF2 single point of a molecule in VASP, after a rough start in RPBE, 3 runs (5 to 8 atoms): 43 to 93 s each on 8 vCPUs (AMD EPYC, Intel Xeon).", "RPBE single point of a molecule in VASP, after a rough start in RPBE, 3 runs (5 to 8 atoms): 20 to 28 s each on 8 vCPUs (AMD EPYC, Intel Xeon).", "HSE06-D3(BJ) single point of a molecule in VASP, after a rough start in RPBE, 3 runs (5 to 8 atoms): 27 to 48 s each on 8 vCPUs (AMD EPYC, Intel Xeon).", "rev-vdW-DF2 single point in VASP, after a rough start in RPBE, 10 runs (72 to 80 atoms): 243 to 725 s each on 32 vCPUs (AMD EPYC, Intel Xeon).", "RPBE single point in VASP, after a rough start in RPBE, 10 runs (72 to 80 atoms): 190 to 377 s each on 32 vCPUs (AMD EPYC, Intel Xeon).", "HSE06-D3(BJ) single point in VASP, after a rough start in RPBE, 10 runs (72 to 80 atoms): 2,344 to 5,039 s each on 32 vCPUs (AMD EPYC, Intel Xeon).", "r²SCAN+rVV10 force constants by finite differences in VASP, 10 runs (72 to 80 atoms): 3,675 to 13,479 s each on 32 vCPUs (AMD EPYC, Intel Xeon).", "r²SCAN+rVV10 force constants by finite differences in VASP, 3 runs (5 to 8 atoms): 633 to 1,720 s each on 8 vCPUs (AMD EPYC, Intel Xeon).", "search for the lowest product with the learned potential PET-MAD and D3(BJ) (80 atoms): 124 s on 16 vCPUs (AMD EPYC)."]}